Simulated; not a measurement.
{"formula": "PrTa3O9", "space_group": "P2_1/m", "property": "elastic stiffness", "method": {"name": "r²SCAN, from the stresses under strains of about 1% with the atoms relaxed, at 0 K", "program": "our DFT code", "known_error": "In our tests of r²SCAN on semiconductors and insulators without moments, the bulk modulus was typically 6% from the measured one (167 crystals), and the shear modulus 4%, mostly too high (57)."}, "notes": ["The constants are the independent ones, in Voigt's notation, with x along a and y in the plane of a and b.", "The first three moduli are a polycrystal's, as Hill's means of Reuss's and Voigt's bounds, and they give the sound speeds and the Debye temperature. The hydrostatic bulk modulus is a single crystal's, in the limit of zero pressure. The minimum conductivity is Cahill's estimate of what vibrations alone would carry in the same solid fully disordered, at high temperature, and isn't the crystal's.", "An elastically stable crystal can still have unstable vibrations.", "With 4f held in the core, any softening from those electrons' order or their response to a strain is left out. In our tests on 19 such crystals of trivalent lanthanides, eight of them elements, the bulk modulus was typically 4% from the measured one.", "The values leave out spin–orbit coupling.", "The remaining notes are on the crystal's structure and ground state.", "Pr is calculated as trivalent, with its 4f electrons held in the core, so their moment and levels are left out. Its PAW file is pslibrary's, regenerated with an added f projector that was set by agreement with VASP.", "Pr's filled 4f level can really lie above the anions' bands, and narrow the gap greatly.", "The gap in r²SCAN is usually too narrow, unless a real 4f level lies inside it.", "The ground state's values with spin–orbit coupling are our DFT code's without it, plus the changes that VASP finds in r²SCAN, since our DFT code can't add it with our PAW files that hold 4f electrons in the core."], "structure": {"cell": {"a": 5.44, "b": 7.571, "c": 8.215, "beta": 92.42}, "sites": [["Pr", "2e", 0.0331, 0.25, 0.4337], ["Ta", "2a", 0, 0, 0], ["Ta", "4f", 0.4743, 0.0072, 0.6995], ["O", "2e", 0.0831, 0.25, 0.9856], ["O", "2e", 0.3565, 0.25, 0.6623], ["O", "2e", 0.4452, 0.25, 0.3115], ["O", "4f", 0.1561, 0.5535, 0.7876], ["O", "4f", 0.2681, 0.5367, 0.4672], ["O", "4f", 0.316, 0.5476, 0.1223]], "relaxed_in": "r²SCAN", "starting_structure": "a measured one from the Crystallography Open Database"}, "values": {"bulk_modulus_GPa": 145, "shear_modulus_GPa": 92.4, "young_modulus_GPa": 229, "poisson_ratio": 0.24, "elastically_stable": true, "elastic_constants_GPa": {"C11": 260, "C12": 59.0, "C13": 122, "C22": 377, "C23": 37.2, "C33": 238, "C44": 66.3, "C55": 114, "C66": 89.2, "C15": -0.6, "C25": 13.1, "C35": 0.0, "C46": -2.4}, "density_g_per_cm3": 8.13, "hydrostatic_bulk_modulus_GPa": 144, "bulk_modulus_bounds_GPa": [144, 146], "shear_modulus_bounds_GPa": [87.1, 97.7], "universal_anisotropy_index": 0.62, "bulk_over_shear_modulus": 1.57, "young_moduli_along_x_y_z_GPa": [194, 361, 181], "linear_compressibilities_along_x_y_z_per_TPa": [2.05, 2.06, 2.83], "longitudinal_sound_speed_km_per_s": 5.74, "transverse_sound_speed_km_per_s": 3.37, "mean_sound_speed_km_per_s": 3.74, "debye_temperature_K": 473, "minimum_lattice_thermal_conductivity_W_per_m_K": 1.3}, "ground_state": {"method": "r²SCAN", "program": "our DFT code", "energy_above_hull_meV_per_atom": 0, "magnetic_order_without_4f_moments": "none"}, "run_times": {"this_property": ["Our DFT code, r²SCAN relaxation in a fixed cell for the elastic constants (26 atoms, 60 k-points, 5 steps): 41 s on 4 vCPUs (AMD EPYC 9R45).", "Our DFT code, r²SCAN relaxation in a fixed cell for the elastic constants, 6 runs (26 atoms, 60 k-points): from 14 s (3 steps) to 24 s (6 steps) on 16 vCPUs, summing to 2.1 min.", "Our DFT code, r²SCAN relaxation in a fixed cell for the elastic constants, 2 runs (26 atoms, 60 k-points, 5 steps): 4 s each on one H100 GPU.", "Together these used 36 vCPU-minutes and 8 s of an H100."]}}